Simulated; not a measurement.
{"formula": "RbMgVCl6", "space_group": "C2", "property": "Bader charges", "method": {"name": "r²SCAN+U+rVV10 (U = 1 eV on V), with Bader's analysis of the density", "program": "our DFT code", "known_error": "In our tests on over 100 crystals, our DFT code's and VASP's mean charges of an element differed by 0.01 e in the median, and by about 0.3 e at most, in perchlorates, where our DFT code's match a calculation with all the electrons."}, "notes": ["A Bader charge is not an oxidation state: in a salt it's usually smaller, and in an alloy it also counts how the atoms share the space.", "Our own script averages the atoms' charges, and gives any maximum of the density on a bond between two like atoms of a non-metal or metalloid to those atoms.", "The remaining notes are on the crystal's structure and ground state.", "The crystal's structure is within 0.1 Å of space group P312.", "In our tests on five chlorides and bromides, the gap in r²SCAN with a U was up to 1.5 eV too narrow.", "r²SCAN+U+rVV10 can choose the wrong magnetic order, or give one to a crystal that really has none.", "With a U, an order of the d orbitals can distort a crystal far more than it really does."], "caution": "The crystal's structure or ground state is in some doubt; see the notes after the results.", "structure": {"cell": {"a": 6.334, "b": 10.97, "c": 7.238, "beta": 90.32}, "sites": [["Rb", "2a", 0, 0, 0], ["Mg", "2b", 0, 0.3332, 0.5], ["V", "2b", 0, 0.6675, 0.5], ["Cl", "4c", 0.1258, 0.5052, 0.6944], ["Cl", "4c", 0.1759, 0.8119, 0.6921], ["Cl", "4c", 0.1914, 0.1805, 0.6909]], "relaxed_in": "r²SCAN+U+rVV10 (U = 1 eV on V)", "starting_structure": "a calculated one from the Alexandria database"}, "values": {"mean_charges_e": {"Rb": 0.89, "Mg": 1.74, "V": 1.8, "Cl": -0.74}, "mean_basin_volumes_Å3": {"Rb": 28.5, "Mg": 5.4, "V": 9.3, "Cl": 31.5}}, "ground_state": {"method": "r²SCAN+U+rVV10", "program": "our DFT code", "energy_above_hull_meV_per_atom": 23, "magnetic_order": "ferromagnetic", "kind_of_order_is_decided_in_this_method": false}, "notes_on_the_results": {"notes": ["The basins leave out 8% of the cell, where the density is under 0.001 electrons per bohr³.", "The remaining notes are on the crystal's structure and ground state.", "The crystal's relaxation began in space group P312 with 9 atoms in the primitive cell, and didn't keep that symmetry.", "The magnetic order is undecided, since the lowest states are too close to rank with confidence.", "The gap depends on the order: in r²SCAN+U+rVV10 and on the same k-points, another state, with opposed spins and no net moment, has a gap that is 0.09 eV wider."]}, "run_times": {"this_property": ["Our DFT code, r²SCAN+U+rVV10 single point with Bader charges (9 atoms, 144 k-points, spin-polarised): 46 s on 16 vCPUs (Intel Xeon)."]}}